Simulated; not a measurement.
{"material": "amorphous SiO₂/largely crystalline HfO₂ with an oxide layer of 50% Be and 50% Ti", "family": "dipole layers between amorphous silica and largely crystalline hafnia", "design": {"dopant": "Ti", "codopant": "Be", "share": 50}, "added_cations_1e14_per_cm2": {"Be": 3.63, "Ti": 3.63}, "method": "Learned potentials made this structure. NEP89 quenched the two films, and PET-MAD relaxed them, and then, with every mass set to 25 u, melted the middle of the stack at 5000 K, held it at 3200 K for 4.5 ps, cooled it to 1400 K in 9 ps and then to 100 K, and relaxed it. r²SCAN at 500 eV (PAW, Γ point, dipole correction) then relaxed it for up to 12 steps, towards 0.12 eV/Å. Atoms tagged 0 stayed where the potentials put them, and those tagged 2 moved as one body. The undoped stacks' and crystalline oxides' values were calculated beforehand in the DFT code, with the same PAW files. A threshold shift is the vacuum step of a blank, which is the same stack with a layer of HfO₂, less this stack's.", "check_against_measurements": "This method missed its check: for six elements, differences between mean shifts were 0.32 V off, where 0.25 was allowed and predicting no change gives 0.44. That supports a large change's direction, and not its size. The other quantities are unchecked. No measured shift was compared for Be. Measured with Ti alone, in other stacks: about +0.25 V for 1 nm of its oxide (Maeng et al., Applied Physics Letters 96, 082905, 2010).", "limits": "There is no silicon channel, gate metal or fixed charge, and the layer was put at the interface by hand. The potentials have no explicit long-range electrostatics. PET-MAD's energies favour large dipoles more than r²SCAN's do, so it probably exaggerates differences between layers. The slab's free faces can set its gap. The melt's height is fixed by an assumed volume for each oxide, which the added thickness mostly repeats.", "note": "This is one small glass. Its step scatters from glass to glass by 0.6 to 1.2 V, depending on the layer, so only the mean of many is a prediction. A state's shares are as the DFT code divides it among the atoms, and another division would give other shares.", "zero_of_the_shifts": "The blank only adds HfO₂ to HfO₂, which should shift nothing, yet its vacuum step lies 0.26 ± 0.05 V from that of the stack with no layer, for an unknown cause. So the zero of these shifts is unsure by about that much, and those from the blank were mostly more negative than the measured ones.", "threshold_shift_of_all_cells_V": {"mean": 0.081, "standard_error": 0.068, "cells": 128, "mean_from_the_stack_with_no_layer": 0.345}, "r2SCAN": {"vacuum_step_hafnia_less_silica_eV": -2.049, "slab_gap_eV": 0.792, "highest_filled_state_shares": {"O": 0.92, "Si": 0.06, "Hf": 0.0, "Ti": 0.02, "Be": 0.0}, "lowest_empty_state_shares": {"O": 0.21, "Si": 0.02, "Hf": 0.0, "Ti": 0.76, "Be": 0.01}, "threshold_shift_V": 0.465, "largest_force_left_eV_per_angstrom": 0.084, "dopants": {"Be": {"effective_coordination_number": 3.12, "oxygen_bond_angstrom": 1.583, "share_of_its_oxygens_on_Si": 0.55, "share_of_its_oxygens_on_Hf": 0.64}, "Ti": {"effective_coordination_number": 3.73, "oxygen_bond_angstrom": 1.835, "share_of_its_oxygens_on_Si": 0.8, "share_of_its_oxygens_on_Hf": 0.13}}, "Si_O_Si_bridges": 38, "oxygens_on_one_Si": 20, "O_O_bonds": 0}, "structure_from_the_learned_potentials": {"cell_angstrom": [10.5, 10.5, 28.0], "elements": "O O Si O O O O Si O O O Si O O O Si O Si Si O O O O O O O Si O Si Si O O O Si O O Si O Si O Si O O O O Si O O Si O Si O O O O Si O O Si O O Si Si O O Si Si O Si Si O O O Hf O Hf O Hf Hf Hf Hf Hf O O O O O Hf O O O O O O O Hf O Hf O Hf O Hf O O Hf O Hf O Hf O O O Hf O O O O Hf O O O O O Hf O Hf Hf O O O Hf O Hf O O O O Hf O Hf O O O O Ti O Ti Ti O O Be O O Be O O O O Be O O O Be Ti", "tags": "01110110011110011111010011011001010100000110011000001100011110110000110111122212122222121112121122212221112212111122212212121121121111112222212111111111111111111111", "positions_angstrom": [[8.967, 6.445, 8.151], [8.298, 2.653, 12.534], [1.311, 3.902, 12.069], [4.87, 6.658, 9.815], [9.405, 0.626, 8.037], [0.127, 7.824, 13.005], [9.099, 4.651, 10.205], [9.169, 3.607, 6.282], [5.308, 5.463, 5.323], [10.348, 9.689, 15.471], [4.14, 5.821, 12.482], [7.167, 7.143, 11.561], [3.179, 5.127, 14.999], [7.286, 8.563, 7.915], [1.901, 3.538, 7.564], [9.581, 1.63, 12.188], [7.142, 0.42, 9.47], [2.075, 4.372, 8.968], [8.713, 0.154, 9.404], [2.871, 9.665, 9.738], [4.008, 9.13, 7.404], [3.674, 4.63, 9.031], [6.119, 5.39, 7.756], [0.86, 5.498, 8.824], [3.345, 9.95, 12.425], [6.911, 1.319, 14.258], [3.455, 10.267, 8.399], [3.458, 2.574, 15.381], [2.521, 9.219, 11.213], [6.698, 5.622, 6.204], [3.082, 10.198, 5.242], [9.308, 0.77, 10.822], [2.336, 0.606, 7.575], [6.228, 0.432, 15.384], [7.866, 4.524, 5.857], [0.281, 2.652, 12.098], [9.377, 0.523, 6.41], [7.292, 7.122, 5.848], [1.704, 3.716, 5.961], [3.676, 7.601, 5.108], [1.979, 0.696, 5.98], [0.935, 9.459, 11.296], [5.69, 7.763, 11.904], [3.804, 6.419, 7.288], [4.608, 0.813, 8.922], [2.435, 3.691, 14.692], [4.788, 10.396, 14.774], [8.884, 2.026, 5.958], [8.414, 7.812, 8.825], [9.402, 3.874, 7.867], [4.685, 5.792, 8.479], [0.396, 0.261, 5.833], [1.779, 3.904, 10.517], [1.993, 1.523, 17.035], [2.661, 4.949, 5.398], [9.754, 5.168, 8.772], [0.123, 4.007, 5.6], [0.705, 5.276, 12.76], [3.509, 9.74, 14.031], [2.493, 3.462, 13.083], [7.558, 7.154, 10.015], [7.172, 8.71, 6.281], [10.482, 6.37, 13.772], [6.428, 2.231, 7.525], [8.358, 9.813, 5.912], [4.127, 9.036, 5.787], [3.829, 6.07, 5.705], [2.122, 2.226, 5.404], [4.393, 6.944, 11.328], [6.089, 1.598, 8.893], [5.762, 9.239, 5.615], [9.218, 9.05, 9.584], [7.367, 9.791, 15.789], [7.407, 2.922, 17.376], [10.003, 0.357, 13.187], [3.827, 9.369, 21.357], [0.326, 5.488, 22.837], [2.074, 1.532, 22.46], [3.806, 8.184, 17.768], [7.323, 4.125, 21.367], [5.594, 5.628, 18.766], [2.076, 6.785, 22.465], [9.066, 5.535, 20.886], [7.328, 7.933, 22.892], [9.063, 0.284, 20.874], [0.325, 7.93, 22.888], [5.431, 9.441, 17.398], [0.325, 4.122, 21.362], [7.34, 1.602, 18.892], [8.224, 8.21, 12.204], [2.12, 9.385, 17.264], [5.578, 8.254, 21.076], [7.536, 3.702, 15.172], [2.074, 5.534, 20.882], [0.112, 6.818, 18.345], [0.56, 8.088, 16.766], [7.323, 2.68, 22.89], [7.325, 9.371, 21.357], [9.072, 3.008, 21.074], [9.012, 5.607, 18.699], [9.074, 8.255, 21.073], [0.324, 9.37, 21.359], [7.32, 0.238, 22.832], [0.312, 4.402, 19.2], [7.158, 8.254, 17.479], [0.361, 9.655, 19.263], [9.071, 1.534, 22.46], [5.573, 3.008, 21.076], [1.987, 0.319, 18.738], [5.576, 5.537, 20.884], [3.761, 9.621, 19.273], [8.138, 6.489, 16.6], [0.413, 3.013, 17.355], [5.627, 4.061, 17.287], [3.827, 0.235, 22.83], [2.077, 3.005, 21.071], [0.325, 2.678, 22.883], [9.144, 0.285, 18.752], [5.572, 0.285, 20.872], [3.826, 7.929, 22.888], [3.938, 1.585, 18.742], [2.075, 8.255, 21.073], [7.323, 4.3, 19.134], [5.577, 6.784, 22.47], [3.549, 8.142, 14.412], [3.862, 3.072, 17.464], [5.573, 1.531, 22.46], [5.998, 6.201, 14.596], [3.812, 6.835, 19.218], [0.317, 0.237, 22.83], [5.632, 0.417, 18.756], [9.006, 1.285, 16.882], [2.032, 5.698, 18.748], [7.296, 9.579, 19.172], [2.125, 4.131, 17.45], [2.321, 6.928, 17.155], [7.322, 5.488, 22.848], [9.074, 6.785, 22.469], [3.822, 2.677, 22.89], [3.825, 4.121, 21.364], [2.072, 0.282, 20.877], [3.876, 4.345, 19.177], [3.825, 5.487, 22.839], [7.365, 6.865, 18.995], [7.636, 5.563, 15.104], [2.956, 7.669, 11.306], [9.839, 9.106, 12.082], [4.232, 6.376, 14.21], [2.176, 0.136, 14.594], [0.964, 3.322, 15.29], [2.514, 1.315, 15.615], [9.139, 4.034, 17.306], [0.5, 6.758, 15.247], [7.554, 2.619, 14.041], [5.905, 1.422, 16.721], [9.121, 9.108, 17.437], [0.278, 1.633, 18.845], [7.062, 5.494, 11.838], [8.959, 10.185, 16.128], [8.928, 5.904, 13.888], [5.44, 6.978, 17.235], [6.529, 2.87, 10.143], [0.558, 10.436, 14.404], [7.649, 3.929, 11.058]]}, "structure_after_r2SCAN": {"cell_angstrom": [10.5, 10.5, 28.0], "elements": "O O Si O O O O Si O O O Si O O O Si O Si Si O O O O O O O Si O Si Si O O O Si O O Si O Si O Si O O O O Si O O Si O Si O O O O Si O O Si O O Si Si O O Si Si O Si Si O O O Hf O Hf O Hf Hf Hf Hf Hf O O O O O Hf O O O O O O O Hf O Hf O Hf O Hf O O Hf O Hf O Hf O O O Hf O O O O Hf O O O O O Hf O Hf Hf O O O Hf O Hf O O O O Hf O Hf O O O O Ti O Ti Ti O O Be O O Be O O O O Be O O O Be Ti", "tags": "01110110011110011111010011011001010100000110011000001100011110110000110111122212122222121112121122212221112212111122212212121121121111112222212111111111111111111111", "positions_angstrom": [[8.967, 6.445, 8.151], [8.266, 2.429, 12.492], [1.34, 3.612, 11.94], [4.931, 6.682, 9.775], [9.405, 0.626, 8.037], [0.007, 7.461, 12.762], [9.109, 4.645, 10.207], [9.169, 3.607, 6.282], [5.308, 5.463, 5.323], [10.334, 9.204, 15.263], [4.052, 5.581, 12.291], [7.072, 7.07, 11.534], [3.16, 4.696, 14.819], [7.286, 8.563, 7.915], [1.901, 3.538, 7.564], [9.556, 1.429, 12.171], [7.133, 0.369, 9.453], [2.061, 4.355, 8.949], [8.7, 0.101, 9.374], [2.817, 9.626, 9.699], [4.008, 9.13, 7.404], [3.643, 4.682, 9.084], [6.119, 5.39, 7.756], [0.86, 5.498, 8.824], [3.399, 9.64, 12.331], [6.914, 0.84, 14.069], [3.455, 10.267, 8.399], [3.513, 2.125, 15.168], [2.478, 9.045, 11.125], [6.698, 5.622, 6.204], [3.082, 10.198, 5.242], [9.304, 0.619, 10.799], [2.336, 0.606, 7.575], [6.242, -0.08, 15.175], [7.866, 4.524, 5.857], [0.26, 2.425, 12.017], [9.377, 0.523, 6.41], [7.292, 7.122, 5.848], [1.704, 3.716, 5.961], [3.676, 7.601, 5.108], [1.979, 0.696, 5.98], [0.916, 9.322, 11.348], [5.579, 7.62, 11.95], [3.804, 6.419, 7.288], [4.608, 0.813, 8.922], [2.485, 3.238, 14.494], [4.771, 9.942, 14.646], [8.884, 2.026, 5.958], [8.414, 7.812, 8.825], [9.402, 3.874, 7.867], [4.685, 5.792, 8.479], [0.396, 0.261, 5.833], [1.731, 3.673, 10.385], [2.079, 1.036, 16.87], [2.661, 4.949, 5.398], [9.754, 5.168, 8.772], [0.123, 4.007, 5.6], [0.785, 4.977, 12.645], [3.475, 9.336, 13.916], [2.55, 3.09, 12.878], [7.53, 7.179, 10.012], [7.172, 8.71, 6.281], [10.429, 6.028, 13.559], [6.465, 2.21, 7.514], [8.358, 9.813, 5.912], [4.127, 9.036, 5.787], [3.829, 6.07, 5.705], [2.122, 2.226, 5.404], [4.324, 6.815, 11.258], [6.104, 1.563, 8.856], [5.762, 9.239, 5.615], [9.251, 9.006, 9.567], [7.352, 9.248, 15.55], [7.405, 2.355, 17.167], [9.945, 0.145, 13.169], [3.825, 8.723, 21.114], [0.324, 4.842, 22.594], [2.072, 0.886, 22.218], [3.796, 7.6, 17.519], [7.321, 3.479, 21.124], [5.575, 5.038, 18.532], [2.074, 6.139, 22.222], [9.063, 4.889, 20.643], [7.325, 7.287, 22.649], [9.061, -0.362, 20.631], [0.323, 7.284, 22.645], [5.429, 8.863, 17.168], [0.323, 3.476, 21.12], [7.354, 1.003, 18.689], [8.108, 8.118, 12.245], [2.145, 8.876, 16.999], [5.576, 7.608, 20.834], [7.458, 3.241, 15.02], [2.072, 4.888, 20.639], [0.083, 6.228, 18.139], [0.533, 7.619, 16.601], [7.32, 2.034, 22.647], [7.322, 8.725, 21.115], [9.07, 2.362, 20.831], [8.999, 5.017, 18.464], [9.072, 7.609, 20.831], [0.322, 8.724, 21.116], [7.317, -0.408, 22.589], [0.313, 3.786, 18.957], [7.139, 7.675, 17.242], [0.375, 9.03, 18.988], [9.069, 0.888, 22.217], [5.571, 2.362, 20.833], [2.013, -0.263, 18.507], [5.574, 4.891, 20.641], [3.75, 8.996, 19.037], [8.128, 5.929, 16.371], [0.43, 2.463, 17.156], [5.607, 3.478, 17.097], [3.824, -0.411, 22.588], [2.074, 2.359, 20.828], [0.323, 2.032, 22.64], [9.139, -0.303, 18.513], [5.57, -0.361, 20.629], [3.823, 7.283, 22.645], [3.959, 0.982, 18.567], [2.073, 7.609, 20.83], [7.33, 3.691, 18.902], [5.574, 6.138, 22.227], [3.471, 7.737, 14.299], [3.85, 2.484, 17.29], [5.571, 0.885, 22.218], [5.957, 5.768, 14.389], [3.803, 6.226, 18.963], [0.315, -0.409, 22.587], [5.648, -0.175, 18.53], [8.967, 0.698, 16.652], [1.996, 5.144, 18.518], [7.293, 8.965, 18.937], [2.134, 3.612, 17.213], [2.263, 6.403, 16.955], [7.32, 4.842, 22.605], [9.072, 6.139, 22.227], [3.82, 2.031, 22.647], [3.823, 3.475, 21.122], [2.07, -0.364, 20.635], [3.862, 3.731, 18.968], [3.823, 4.841, 22.596], [7.344, 6.259, 18.753], [7.592, 5.083, 14.863], [2.859, 7.473, 11.134], [9.771, 8.904, 12.028], [4.185, 5.982, 14.049], [2.14, -0.262, 14.443], [1.037, 2.71, 15.072], [2.474, 0.942, 15.396], [9.15, 3.449, 17.072], [0.429, 6.385, 15.04], [7.47, 2.189, 13.878], [5.924, 0.866, 16.538], [9.092, 8.533, 17.197], [0.275, 1.027, 18.592], [6.986, 5.412, 11.734], [8.925, 9.647, 15.894], [8.91, 5.44, 13.656], [5.422, 6.39, 17.0], [6.558, 2.821, 10.118], [0.528, 10.093, 14.292], [7.668, 3.856, 11.033]]}, "run_times": ["melt and quench of 2 cells with the learned potential PET-MAD, 64 runs (164 atoms): 2,217 to 6,527 s each on 4 vCPUs (AMD EPYC, Intel Xeon).", "r²SCAN relaxation, 128 runs (164 atoms): 104 to 839 s each on 16 vCPUs (AMD EPYC, Intel Xeon).", "HSE06 single point, 4 runs (164 atoms): 380 to 562 s each on 16 vCPUs (AMD EPYC)."]}